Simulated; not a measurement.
{"conductor": "TaN (WC type)", "space_group": "P-6m2 (187)", "shape": "a free-standing wire along [10-10]", "atoms_in_the_bare_cut's_repeat": "Ta4N4", "nominal_diameter_nm_at_r²SCAN's_lattice": 0.46, "series": ["The wires of TaN (WC type) along [10-10]"], "about": "The ballistic conductance counts the channels that are open along the current, with the atoms at rest. It's the most that this perfect periodic structure could pass, with ideal contacts, and isn't a resistivity: a real line conducts far less once it's longer than a mean free path, and roughness can scatter its surface's states most.", "method": "Plane-wave PAW DFT in VASP, in r²SCAN, PBEsol, RPBE and PBEsol+SOC, at 450 eV, with the datasets N and Ta_pv, about 11 Å of vacuum and no dipole correction. The structure is r²SCAN's, and in PBEsol and RPBE it's scaled evenly to that method's own bulk volume, without being relaxed again. PBEsol+SOC adds spin–orbit coupling to PBEsol's converged potential, without further self-consistency. The self-consistent run, which gives the work function, has a Gaussian smearing of 0.06 eV, and k-points that span 60 Å or more. In its fixed potential we took the bands and their slopes at 71 k-points in r²SCAN, on a mesh that is 6 times as fine near the Fermi level. Our own script then continued each level linearly across its cell of that mesh, found the chemical potential at 300 K, and averaged the number of open channels over the electrons' energies. The bulk's values are calculated likewise, along the same direction. The nominal diameter and cross-section are those of a cylinder that holds the conductor's atoms at the bulk's mean volume for an atom. The excess energy is at 0 K, over as much of the bulk crystal as its atoms make. 1 fΩ m² is 10⁻¹⁵ Ω m², and one quantum is 77.5 µS.", "structure_found_by": "Of the round cuts of about this diameter through the crystal, we took the one that breaks the fewest bonds for its girth and keeps near the formula, by a count of bonds and not by DFT. It keeps r²SCAN's bulk lattice along its axis, in the shortest repeat. PBEsol relaxed all its atoms, both as cut and from a shaken start with no symmetry. The shaken one ended no lower, to within 5 meV, so r²SCAN then relaxed the other. Longer repeats and other packings weren't searched, so it needn't be the lowest form, and a real wire might reconstruct or break up. r²SCAN's relaxation has 0.1 eV of smearing, and k-points that span 40 Å or more. With those it also tried a start with parallel moments and one with mixed signs. No moment of 0.1 μB stayed that lowers the cell by 3 meV, so the final runs start with no spin. r²SCAN was also searched again with its final run's settings, from parallel and mixed moments, and the lowest settled state is taken if it's over 3 meV lower, in that method alone and with no further relaxation.", "tests": "Our sums gave free electrons' exact conductance within 1% in one, two and three dimensions, but they can miscount at a node or a small gap, usually upwards, unless the mesh there is very fine. Several metals' bulk conductances are within about 1% of those that a second code, our DFT code, gave by another method, and CoSi's and CuAl2's within 3%. A finer mesh moved most tested bulks' by at most about 1%. In six wires, of Cu, Ru, Mo, NiAl, CoSi and NbAs, a cutoff of 600 eV, 5 Å more vacuum or denser k-points in the self-consistent run moved r²SCAN's conductance by at most 1.3%, its excess energy by 0.2% and its work function by 0.09 eV (2%). Two other settings matter more. ", "lab_check": "The conductance hasn't been checked against measurements. The work functions missed our check, on 24 clean faces of ten elements, in films of 1.5 nm or more, against Derry, Kern and Worth's recommended values (as arXiv:1902.07811 quotes them). On average r²SCAN's were 0.28 eV (5.9%) off, PBEsol's 0.20 eV (4.2%) and RPBE's 0.41 eV (8.7%), mostly too low, where our mark was 5%. Their changes between faces were 38 to 43% off, against a mark of 35%, though about 89% had the right sign.", "doubts": ["Some of these results are doubtful; see the notes after them."], "results": {"r²SCAN": {"ballistic_conductance_along": {"[10-10]": {"in_quanta_of_2e2_over_h": 0.0, "per_area_of_the_cross_section_per_fOhm_m2": 0.0, "the_bulk's_per_fOhm_m2": 0.0358, "over_the_bulk's": 0.0001, "quanta_with_the_chemical_potential_shifted_by_eV": {"-0.2": 0.0065, "-0.1": 0.0001, "+0.1": 0.0002, "+0.2": 0.011}, "conductivity_over_the_bulk's_if_all_states_had_one_lifetime": 0.0}}, "gap_eV": 0.65, "density_of_states_at_the_chemical_potential_per_eV_and_atom_of_the_conductor": 0.0, "the_bulk's_density_of_states": 0.0277, "work_function_eV": 3.97, "excess_energy_eV_per_atom": 1.681, "excess_energy_per_nominal_surface_J_m2": 2.9}, "PBEsol": {"lengths_scaled_by": 0.9952, "ballistic_conductance_along": {"[10-10]": {"in_quanta_of_2e2_over_h": 0.0, "per_area_of_the_cross_section_per_fOhm_m2": 0.0, "the_bulk's_per_fOhm_m2": 0.0464, "over_the_bulk's": 0.0002, "quanta_with_the_chemical_potential_shifted_by_eV": {"-0.2": 0.0129, "-0.1": 0.0003, "+0.1": 0.0006, "+0.2": 0.0283}, "conductivity_over_the_bulk's_if_all_states_had_one_lifetime": 0.0}}, "gap_eV": 0.6, "density_of_states_at_the_chemical_potential_per_eV_and_atom_of_the_conductor": 0.0, "the_bulk's_density_of_states": 0.0345, "work_function_eV": 4.06, "excess_energy_eV_per_atom": 1.779, "excess_energy_per_nominal_surface_J_m2": 3.1}, "RPBE": {"lengths_scaled_by": 1.0087, "ballistic_conductance_along": {"[10-10]": {"in_quanta_of_2e2_over_h": 0.0, "per_area_of_the_cross_section_per_fOhm_m2": 0.0, "the_bulk's_per_fOhm_m2": 0.0413, "over_the_bulk's": 0.0005, "quanta_with_the_chemical_potential_shifted_by_eV": {"-0.2": 0.0305, "-0.1": 0.0007, "+0.1": 0.0014, "+0.2": 0.063}, "conductivity_over_the_bulk's_if_all_states_had_one_lifetime": 0.0001}}, "gap_eV": 0.56, "density_of_states_at_the_chemical_potential_per_eV_and_atom_of_the_conductor": 0.0001, "the_bulk's_density_of_states": 0.034, "work_function_eV": 3.95, "excess_energy_eV_per_atom": 1.347, "excess_energy_per_nominal_surface_J_m2": 2.29}, "PBEsol+SOC": {"lengths_scaled_by": 0.9952, "ballistic_conductance_along": {"[10-10]": {"in_quanta_of_2e2_over_h": 0.0, "per_area_of_the_cross_section_per_fOhm_m2": 0.0, "the_bulk's_per_fOhm_m2": 0.019, "over_the_bulk's": 0.0007, "quanta_with_the_chemical_potential_shifted_by_eV": {"-0.2": 0.0185, "-0.1": 0.0004, "+0.1": 0.0009, "+0.2": 0.0418}, "conductivity_over_the_bulk's_if_all_states_had_one_lifetime": 0.0002}}, "gap_eV": 0.58, "density_of_states_at_the_chemical_potential_per_eV_and_atom_of_the_conductor": 0.0, "the_bulk's_density_of_states": 0.0251}}, "agreement_on_the_conductance_per_area": {"[10-10]": {"range_across_methods_as_percent_of_their_mean": 144, "it_is": "below the bulk's in every method"}}, "inside_the_wire": {"about": "In r²SCAN.", "a_bond_joins_atoms_of_the_ideal_cut_within_A": 2.67, "percent_of_the_bulk's_bonds_lost": 50, "mean_change_in_a_bond's_length_percent": -0.9, "widest_distance_across_between_nuclei_A": 4.5, "percent_of_atoms_that_lost_a_bond": 100}, "structure_in_r²SCAN": {"repeat_A": [[5.0874, 0.0, 0.0]], "currents'_directions": {"[10-10]": [1.0, 0.0, 0.0]}, "atoms_A": [["Ta", 0.215, 3.424, 5.948], ["Ta", 2.759, 4.276, 7.388], ["N", 1.527, 4.887, 5.624], ["N", 1.514, 2.391, 4.953], ["N", 4.057, 5.309, 8.384], ["N", 4.07, 2.813, 7.712], ["Ta", 2.68, 3.808, 4.603], ["Ta", 0.136, 3.892, 8.734]]}, "notes_on_the_results": {"doubts": ["An atom moved by 1.0 Å from the ideal cut, so this has partly rebuilt itself, and may no longer have the named faces or the crystal's packing.", "In r²SCAN, PBEsol, RPBE and PBEsol+SOC it has a gap, so only thermal carriers conduct, and their number is very unsure, as these functionals usually underestimate gaps. The work function is then counted from within that gap."]}, "run_times": ["r²SCAN relaxation of a bulk crystal, in VASP, 2 runs (2 atoms): 12 to 44 s each on 16 vCPUs (AMD EPYC, Intel Xeon).", "r²SCAN bands of a bulk crystal, in VASP (2 atoms): 494 s on 16 vCPUs (AMD EPYC).", "PBEsol relaxation of a bulk crystal, in VASP, 2 runs (2 atoms): 13 to 15 s each on 16 vCPUs (Intel Xeon).", "PBEsol bands of a bulk crystal, in VASP (2 atoms): 133 s on 16 vCPUs (Intel Xeon).", "RPBE relaxation of a bulk crystal, in VASP, 2 runs (2 atoms): 20 to 30 s each on 16 vCPUs (AMD EPYC).", "RPBE bands of a bulk crystal, in VASP (2 atoms): 160 s on 16 vCPUs (AMD EPYC).", "PBEsol bands with spin–orbit coupling of a bulk crystal, in VASP (2 atoms): 772 s on 16 vCPUs (AMD EPYC).", "PBEsol relaxation of a wire, in VASP, which ended unfinished, 2 runs (8 atoms): 354 to 525 s each on 16 vCPUs (AMD EPYC, Intel Xeon).", "PBEsol relaxation of a wire, in VASP, 2 runs (8 atoms): 33 to 55 s each on 16 vCPUs (AMD EPYC, Intel Xeon).", "r²SCAN relaxation of a wire, in VASP (8 atoms): 154 s on 16 vCPUs (Intel Xeon).", "r²SCAN single point of a wire, in VASP, 4 runs (8 atoms): 110 to 593 s each on 16 vCPUs (AMD EPYC, Intel Xeon).", "r²SCAN bands of a wire, in VASP (8 atoms): 428 s on 16 vCPUs (AMD EPYC).", "r²SCAN single point of a bulk crystal, in VASP (2 atoms): 357 s on 16 vCPUs (AMD EPYC).", "PBEsol bands of a wire, in VASP (8 atoms): 301 s on 16 vCPUs (Intel Xeon).", "PBEsol single point of a bulk crystal, in VASP (2 atoms): 46 s on 16 vCPUs (Intel Xeon).", "RPBE bands of a wire, in VASP (8 atoms): 251 s on 16 vCPUs (Intel Xeon).", "RPBE single point of a bulk crystal, in VASP (2 atoms): 32 s on 16 vCPUs (Intel Xeon).", "PBEsol bands with spin–orbit coupling of a wire, in VASP (8 atoms): 869 s on 16 vCPUs (Intel Xeon)."]}